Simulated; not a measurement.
{"formula": "CaNiUS3", "space_group": "Cmcm", "property": "refractive index and optical absorption", "method": {"name": "r²SCAN by independent particles, moved to HSE06's gap, without excitons, local fields, phonons or spin–orbit coupling", "program": "dft", "known_error": "We have no test on magnets, and in our tests on 54 other crystals with direct gaps over 1.2 eV, it missed the refractive index measured below the gap by 3% on average."}, "notes": ["Spin–orbit coupling, which is left out, splits a partly filled f shell, and may change the gap and this spectrum markedly.", "The onsets share the error of HSE06's gap. We have no test on such magnets, and in our tests on four magnetic dioxides of actinides HSE06 missed the measured gap by 0.3 eV on average.", "Coordinates of k are in the reciprocal axes of the conventional cell.", "The remaining notes are on the crystal's structure and ground state.", "A partly filled 5f shell has several states in r²SCAN, and a calculation can end in one that is up to 0.1 eV per atom above the lowest, with another gap and another ranking of the magnetic orders.", "The ground state's moments on uranium are the spins alone, without the orbital moments that spin–orbit coupling brings. The real moments on uranium, and their order, may be quite different, or they may vanish.", "r²SCAN puts the filled 5f levels of uranium too high and the empty ones too low, so the real gap may be much wider than r²SCAN's.", "r²SCAN can choose the wrong magnetic order, or give one to a crystal that really has none."], "caution": "Some of these results are doubtful; see the notes after them.", "structure": {"cell": {"a": 3.822, "b": 12.449, "c": 10.219}, "sites": [["Ca", "4c", 0, 0.2516, 0.25], ["Ni", "4c", 0, 0.5232, 0.25], ["U", "4a", 0, 0, 0], ["S", "4c", 0, 0.9213, 0.25], ["S", "8f", 0, 0.3577, 0.5821]], "relaxed_in": "r²SCAN", "starting_structure": "a calculated one from the Alexandria database"}, "values": {"refractive_index_at_long_wavelengths": 3.19, "electronic_permittivity": 10.2, "refractive_index_at_589_nm": 3.1, "refractive_index_at_589_nm_by_polarisation": {"along a": 2.82, "along b": 3.05, "along c": 3.42}, "birefringence_at_long_wavelengths": 0.485, "birefringence_at_589_nm": 0.592, "abbe_number": null, "onset_of_direct_absorption_at_1_per_μm_eV": 1.15, "onset_above_band_gap_eV": 0.03, "onset_of_direct_absorption_at_10_per_μm_eV": 1.45, "direct_absorption_at_589_nm_per_μm": 18, "efficiency_of_an_ideal_solar_cell_0.5_μm_thick_by_direct_absorption_percent": 31.8}, "ground_state": {"method": "r²SCAN", "program": "dft", "energy_above_hull_meV_per_atom": 33, "magnetic_order": "ferrimagnetic"}, "notes_on_the_results": {"notes": ["Every transition is moved up by 0.76 eV, which makes the least direct gap 1.15 eV, as in HSE06. The band gap in HSE06 is 1.12 eV, and without phonons nothing is absorbed between the two.", "The transition across r²SCAN's least direct gap, at a point near k = (0, 1, 0.28), is weak: its Kane energy 2|p|²/m is 0.11 eV, as a mean over polarisations (0.00 along a, 0.00 along b and 0.32 along c). No transition at that point up to 3.0 eV higher has a mean Kane energy of 1 eV.", "The polarisations' onsets lie close together: their spread, from where one reaches 1 per μm to where all do, is 0.03 eV.", "Up to 8 eV, the mean ε₂, smoothed by 0.1 eV, has peaks of 7.8 at 1.7 eV, 6.9 at 2.3 eV and 6.4 at 4.8 eV.", "Light of 589 nm lies above the direct gap, so the index there is the real part of a complex one, which we haven't tested and which can change fast with the wavelength. The mean index doesn't rise from 656 nm to 486, where it is 3.32 and 2.88, so it has no Abbe number.", "Sunlight (AM1.5G) offers 43.8 mA/cm² above the band gap of 1.12 eV, of which a film 500 nm thick on a mirror, with no reflection at its front, absorbs 41.7. With only the radiative loss of a perfect absorber with that gap, a film's efficiency would be 31.8%. That is as uncertain as the absorption near the edge.", "The shift exceeds the gap that it corrects, so the strength of the absorption near the edge is uncertain. Where that absorption is strong, the index is uncertain too, even at long wavelengths. In a magnet one shift for all transitions is crude, and those within an ion's own shell, which colour many such crystals, are missing. With uranium, spin–orbit coupling could lower the edge by anything from almost nothing to about 1.2 eV, and no value from this spectrum is corrected for that. If p, d or f levels of uranium form a band edge, spin–orbit coupling mixes them, which can brighten a weak or forbidden transition, though not one that parity forbids. r²SCAN misplaces the f levels of uranium, so the transitions from or to them are unreliable."]}, "run_times": {"this_property": ["HSE06 single point with band energies, 2 runs (12 atoms, 48 k-points, bands at 4 k-points, spin-polarised): 4.8 to 8.5 min each on 16 vCPUs.", "PBEsol+U single point, 3 runs (12 atoms, 12 k-points, spin-polarised): 19 s to 2.0 min each on 4 vCPUs (Intel Xeon), summing to 3.4 min.", "PBEsol+U search for the lowest filling of the orbitals (12 atoms, 12 k-points, spin-polarised, light settings): 66 s on 4 vCPUs (Intel Xeon).", "r²SCAN single point with independent-particle optics, 2 runs (12 atoms, 180 k-points, spin-polarised): 91 s (1 k-point for the optics, 60 empty bands) and 6.4 min (91 empty bands, k·p interpolation between the k-points) on 16 vCPUs (Intel Xeon).", "Together these used 5.9 vCPU-hours."]}}